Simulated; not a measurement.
{"formula": "YCuTe2", "space_group": "P3m1", "property": "point defect", "of": {"defect": "Te vacancy", "site": ["Te", "1b", "1/3", "2/3", 0.7523]}, "method": {"name": "DD-RSH-CAM supercell at one k-point, with the atoms held where r²SCAN+rVV10 left them after a search in PBEsol, and corrected for its size", "program": "VASP 6.6.1, with our DFT code for the band gap and the permittivities, our DFT code for the step to the valence-band top, and pydefect 0.10.1 for the correction", "known_error": "Seven anion vacancies' levels were 0.2 eV from measured ones on average. Any check of this hybrid's levels against measurement, here or in the notes, used r²SCAN's step from the supercell's highest filled level to the valence-band top. None was repeated with the hybrid's own step, which is used here. That step is calculated in our DFT code, and is taken to be the same in VASP."}, "notes": ["The remaining notes are on the crystal's structure and ground state.", "r²SCAN+rVV10 puts Cu's and Ag's filled d levels too high, so such a compound's gap is typically 0.6 to 1.1 eV too narrow, and can close.", "With spin–orbit coupling a gap in r²SCAN+rVV10 is usually too narrow, so it needn't be nearer the real one than the gap without."], "caution": "Some of these results are doubtful; see the notes after them.", "structure": {"cell": {"a": 4.323, "c": 6.856}, "sites": [["Y", "1a", 0, 0, 0], ["Cu", "1b", "1/3", "2/3", 0.3732], ["Te", "1b", "1/3", "2/3", 0.7523], ["Te", "1c", "2/3", "1/3", 0.2771]], "relaxed_in": "r²SCAN+rVV10", "starting_structure": "a calculated one from the Open Quantum Materials Database"}, "values": {"host_band_gap_eV": 1.2, "stable_charges": [2, 0], "further_charges_may_be_stable": true, "transition_levels": [{"charges": "+2/0", "above_valence_band_eV": 0.22, "below_conduction_band_eV": 0.98}]}, "ground_state": {"method": "r²SCAN+rVV10", "program": "our DFT code", "energy_above_hull_meV_per_atom": 29, "magnetic_order": "none"}, "notes_on_the_results": {"notes": ["Charges from +2 to 0 were calculated, in a supercell of 48 atoms whose images lie 11.0 Å apart. There, at one mean-value k-point, away from Γ, VASP relaxed nine defect structures with PBEsol, and then, with r²SCAN+rVV10, the best at each charge that the defect held. A relaxation stops, often at its first step in the second functional, once it is predicted to gain under 4 meV more in the first or 8 meV in the second, and that gain is counted. One that runs out of steps may have up to 50 meV left. The size correction (after Kumagai and Oba) uses a static permittivity of 13.5 to 18.2 by axis. Of two sites it is on the one that is lowest at a charge of +2, by 0.69 eV in PBEsol. Its other charges were started only there, and on another site its levels may differ.", "VASP then ran DD-RSH-CAM on three of the defect's structures and on the perfect cell, with the atoms held. Those are the states that were stable in r²SCAN or might become so, and the hybrid hasn't tested any other charge. The valence-band top is the perfect cell's highest level, moved by DD-RSH-CAM's own step from its k-point to the true top, and the gap of 1.2 eV is DD-RSH-CAM's by our DFT code. These values leave out spin–orbit coupling, which narrows the ground state's gap by 0.23 eV. The step from the perfect cell's highest filled level to the valence-band top is 0.32 eV, by two DD-RSH-CAM runs in our DFT code on r²SCAN+rVV10's structures: the perfect supercell at its one k-point, and the crystal's own cell on a k-mesh. Having only one k-point shifts that level, usually downwards through the exact exchange, and counting the step from it cancels that error. DD-RSH-CAM's share of exact exchange falls from 100% at short range to 9% at long range, which is the inverse of the crystal's electronic permittivity, and is half way between at 0.4 Å. In our tests DD-RSH-CAM gives Cu₂O its measured gap, but makes those of CuCl, CuBr and CuI 0.5 to 0.8 eV too wide.", "As the Fermi level rises through the gap, the defect's charge seems to go from +2 to 0. (+2/0) lies 0.22 eV above the valence-band top and 0.98 eV below the conduction-band bottom. It takes more than one electron at once (negative U), and there the charge +1 lies 0.30 eV higher. No negative state was found to be stable in the gap.", "Counting from the valence-band top, the study from r²SCAN+rVV10's energies, in HSE06's gap of 1.1 eV, has (+2/0) at 0.22 eV. That puts (+2/0) 0.91 eV below HSE06's conduction-band bottom.", "At a charge of +2, its nearest Cu (at first 2.60 Å away) moves about 0.75 Å outwards, and its 3 nearest Y (at first 3.02 Å away) move about 0.25 Å outwards. At a charge of 0, one Cu atom nearby moves 2.7 Å, into the empty site, and then has 3 Y at 2.98 Å.", "No run was made at a negative charge, since the search stops where PBEsol shows no level of the defect's own for more electrons, so such a state isn't ruled out. That near the valence-band top, and at so high a charge, (+2/0) may not lie in the gap at all, given the error of the correction for the cell's size.", "At a charge of 0 it has in effect become Cu on Te's site beside a vacancy of Cu. No barrier to that change was calculated, so a plain vacancy may persist, with other levels. Only the nearest neighbours are listed, so longer bonds may be left out.", "The study in r²SCAN has these doubts, which the hybrid hasn't tested. A separate search, for the crystal's doping limits, found this defect lower, with a formation energy at the valence-band top of 3.63 eV at a charge of −1, 4.47 eV at −2 and 5.99 eV at −3, though perhaps on another site. So a stable charge or a level may be missing or wrong here.", "The remaining notes are on the crystal's structure and ground state.", "Another structure of this formula, one from the Materials Project in space group P2/m, lies 7 meV per atom below the crystal."]}, "run_times": {"this_property": ["Our DFT code, r²SCAN DFPT permittivity and Born charges with their ground state (4 atoms, 196 k-points, 700-point k-mesh for the density and further k-points of its own for the field's response): 65 s on 4 vCPUs (AMD EPYC).", "Our DFT code, RPA@r²SCAN dielectric matrix at one q-point with its ground state (4 atoms, 9 k-points, 996 empty bands, 150 eV screening cutoff): 17 s on 16 vCPUs (AMD EPYC).", "Our DFT code, DD-RSH-CAM single point, 2 runs (4 atoms, 196 k-points): 31 s each on 16 vCPUs (AMD EPYC).", "Our DFT code, DD-RSH-CAM's screened stand-in single point with band energies (4 atoms, 196 k-points, bands at 3 k-points): 49 s on 16 vCPUs (AMD EPYC).", "Our DFT code, r²SCAN single point, 2 runs (4 atoms): 6 s (108 k-points) and 9 s (450 k-points) on 4 vCPUs (AMD EPYC).", "Our DFT code, r²SCAN single point with band energies, 3 runs (4 atoms, 243 k-points): from 10 s (bands at 12 k-points) to 15 s (bands at 142 k-points) on 4 vCPUs (AMD EPYC), summing to 36 s.", "Our DFT code, HSE06 single point with band energies (4 atoms, 196 k-points, bands at 3 k-points): 43 s on 16 vCPUs (AMD EPYC).", "Our DFT code, HSE06 single point (4 atoms, 196 k-points): 27 s on 16 vCPUs (AMD EPYC).", "Our DFT code, r²SCAN single point with band energies (4 atoms, 240 k-points, bands at 4 k-points): 5 s on 4 vCPUs (AMD EPYC).", "Our DFT code, r²SCAN DFPT Γ-point phonons, permittivity and Born charges with their ground state (4 atoms, 196 k-points, 700-point k-mesh for the density and further k-points of its own for the field's response): 81 s on 4 vCPUs (AMD EPYC).", "pydefect, finite-size charge corrections, 10 runs: 2 to 3 s each on 4 vCPUs, summing to 26 s.", "Our DFT code, DD-RSH-CAM single point of the perfect supercell for the step to the valence-band top (48 atoms, 1 k-point): 20 s on 16 vCPUs (Intel Xeon).", "Our DFT code, DD-RSH-CAM single point with band edges for the step to the valence-band top (4 atoms, 196 k-points): 9 s on 16 vCPUs (Intel Xeon).", "Its runs, timed or not, include those on the perfect crystal, and the semilocal search for the defect's structures."]}}